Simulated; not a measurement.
{"reaction": "CdMe2 + H2O → CdMe(OH) + CH4", "what": "Exchange of Me in dimethylcadmium with H2O, in the gas", "ligands": {"Me": "methyl", "OH": "hydroxo"}, "about": "Each species is calculated as one uncharged molecule in vacuum, in its lowest form found, whatever its form in a real solid, liquid or vapour. Molecules are chosen to fill series, and some have never been made.", "series": ["Exchange of Me in MMe2 with H2O, in the gas", "Exchange of Me in CdMe2 with a co-reactant, in the gas"], "method": {"program": "The DFT code, in Gaussian basis sets, with all electrons and scalar relativity (X2C).", "structures": "Shapes, conformers and spins were searched with the learned potential OrbMol-v2. The lowest few of each spin were then relaxed in PBE0-D3(BJ), which also gave the harmonic vibrations. That used x2c-TZVPPall on C and H, and the energies' basis on other atoms.", "energies": "Single points on those structures, each with a search for lower electronic states, in x2c-TZVPPall (quadruple zeta from K on) with added diffuse functions, and with no counterpoise correction. Open shells are unrestricted, and so is a singlet where that lowers it. Each species has the spin that is lowest in ωB97M-V, which is the main method. ωB97M(2) is a double hybrid.", "CCSD(T)": "On restricted Hartree–Fock orbitals, in x2c-TZVPPall, plus MP2's change on going to x2c-QZVPPall with added diffuse functions. Hf to Hg instead have cc-pwCVTZ-PP and cc-pwCVQZ-PP, with core potentials. The valence is correlated, with any shells just under it, and the rest is frozen. It isn't extrapolated to a complete basis.", "thermal_terms": "An ideal gas at 1 bar, of rigid rotors with PBE0-D3(BJ)'s unscaled harmonic vibrations. The entropy of modes under about 100 cm⁻¹ is damped by Grimme's formula. Only one conformer counts, so entropies and free energies of floppy molecules are rough. All the methods share these terms, and the spin–orbit shift.", "charges_and_bond_orders": "Intrinsic charges and spin populations come from the DFT code's own form of intrinsic atomic orbitals, and bond orders are Wiberg–Mayer indices in similar orbitals.", "spin_orbit_coupling": "Its shift is that of self-consistent two-component PBE0, in a triple-zeta basis with spin–orbit core potentials on heavy atoms. A light degenerate radical has its first-order lowering instead, and a free F, Cl or Br atom has its hydride's shift plus that lowering (an atom's from the DFT code's built-in PBE atom)."}, "check_against_measurements": "This reaction counts as unchecked, as the check had too few cases like it. On 30 measured exchange enthalpies (nearly all the mean, per ligand, of replacing all of a centre's halides, methyls or hydrides with HF or water), ωB97M-V is off by a mean of 5 kJ/mol (11%), and passes the marks that were set beforehand.", "check_of_the_search": "Of 139 random reactions that were searched again, with 2.5 times the effort and other random starts, 0 of 263 species and 2 of 32 saddles came out over 4 kJ/mol lower. The largest fall in a barrier was 41 kJ/mol (13%). The reaction enthalpies moved by a mean of 0.1 kJ/mol (0.04%). That leaves out 1 whose repeat hadn't ended.", "products_less_reactants": {"enthalpy_at_298_K_kJ_per_mol": {"ωB97M-V": -42.9, "PBE0-D3(BJ)": -39.7, "r²SCAN-D4": -50.8, "ωB97M(2)": -45.4, "CCSD(T)": -40.5}, "agreement": "The 5 values agree on its sign. They span 11 kJ/mol, or 26% of ωB97M-V's.", "its_parts_kJ_per_mol": {"ωB97M-V electronic energy": -44.4, "spin–orbit shift": 0.2, "PBE0-D3(BJ) zero-point energy": 2.0, "heating to 298 K": -0.7}, "PBE0-D3(BJ)_entropy_at_298_K_J_per_mol_K": 7, "ωB97M-V_Gibbs_energy_at_1_bar_kJ_per_mol": {"298 K": -45, "500 K": -46, "700 K": -47}, "D3(BJ)_dispersion's_part_of_PBE0's_value_kJ_per_mol": 1.6}, "barrier": {"path": "One step, in the reactant's spin, in which one molecule of the co-reactant binds to the centre, and passes a hydrogen to the leaving ligand's donor atom. No other mechanism was searched, and one may be faster. Any complex of the two reactants isn't calculated here. Where a Lewis acid meets a base such as NH3 or H2O, the barrier from their complex can be higher by 100 kJ/mol or more.", "search": "It's the lowest found in 16 tries with the learned potential OrbMol-v2, refined in PBE0-D3(BJ). It was followed downhill to both sides in PBE0-D3(BJ) too.", "check_against_measurements": "This kind of step is unchecked, as the check had no such case. A check on 9 measured activation energies (of β-hydride elimination from alkyls of B, Al and Ga, and of the decay of SiH4, Si2H6 and GeH4) missed its marks, as only 5 gave a saddle in PBE0. With ωB97M-V added for such saddles, 9 of the same cases give one, and ωB97M-V is off by a mean of 10 kJ/mol (6.3%), and most on Si2H6, whose saddle lies under its products. Its changes between like molecules are 83% off, and too few are clear for a verdict.", "from_the_separate_reactants_to_the_saddle_without_tunnelling": {"enthalpy_at_298_K_kJ_per_mol": {"ωB97M-V": 84.3, "PBE0-D3(BJ)": 79.5, "r²SCAN-D4": 67.8, "ωB97M(2)": 88.6, "CCSD(T)": 93.0}, "agreement": "The 5 values agree on its sign. They span 25 kJ/mol, or 30% of ωB97M-V's.", "its_parts_kJ_per_mol": {"ωB97M-V electronic energy": 93.9, "spin–orbit shift": 0.3, "PBE0-D3(BJ) zero-point energy": -6.0, "heating to 298 K": -3.8}, "PBE0-D3(BJ)_entropy_at_298_K_J_per_mol_K": -112, "ωB97M-V_Gibbs_energy_at_1_bar_kJ_per_mol": {"298 K": 118, "500 K": 142, "700 K": 165}, "D3(BJ)_dispersion's_part_of_PBE0's_value_kJ_per_mol": -5.5}, "saddle_in_PBE0-D3(BJ)": {"imaginary_wavenumber_cm⁻¹": 1380, "breaking": [{"bond": "O–H", "length_Å": 1.24, "order": 0.39}, {"bond": "Cd–C", "length_Å": 2.415, "order": 0.15}], "forming": [{"bond": "C–H", "length_Å": 1.409, "order": 0.49}, {"bond": "Cd–O", "length_Å": 2.212, "order": 0.2}], "moving_hydrogen's_intrinsic_charge_e": 0.26, "centre's_intrinsic_charge_e": 1.27, "atoms_Å": "Cd 0.000 0.000 0.000; C -1.528 0.824 -1.205; H -2.466 0.833 -0.650; H -1.271 1.848 -1.477; H -1.655 0.237 -2.113; C 1.768 -1.645 0.053; H 1.112 -2.489 -0.178; H 2.583 -2.061 0.654; H 2.229 -1.297 -0.876; O 1.011 -0.008 1.967; H 1.511 -0.782 1.137; H 1.575 0.708 2.267"}}, "rates": {"method": "Transition-state theory for this one path, with no tunnelling or recrossing, for a free precursor molecule in 100 Pa of the co-reactant. It's capped where the step or its reverse would outrun the collisions of hard spheres 5 Å across. Where the two bind by over about 90 kJ/mol, most of the precursor can be held as their complex, and reacts more slowly than this. It's the forward rate alone, in the high-pressure limit, so a small molecule at a reactor's pressure can be far slower, and a surface far faster. The rates aren't checked against measurements, and an error of 10 kJ/mol changes one 8-fold at 300 °C. The methods share their entropies, whose error can be tenfold too, and isn't in the spread.", "200 °C": {"log10_of_the_rate_per_s": {"ωB97M-V": -5.3, "PBE0-D3(BJ)": -4.8, "r²SCAN-D4": -3.5, "ωB97M(2)": -5.8, "CCSD(T)": -6.3}, "spread_across_methods_in_powers_of_ten": 2.8, "in_ωB97M-V": {"set_by": "the saddle", "ΔH_kJ_per_mol": 85, "log10_of_the_prefactor_of_exp(−ΔH/RT)_per_s": 4.1}}, "300 °C": {"log10_of_the_rate_per_s": {"ωB97M-V": -3.6, "PBE0-D3(BJ)": -3.2, "r²SCAN-D4": -2.1, "ωB97M(2)": -4.0, "CCSD(T)": -4.4}, "spread_across_methods_in_powers_of_ten": 2.3, "in_ωB97M-V": {"set_by": "the saddle", "ΔH_kJ_per_mol": 86, "log10_of_the_prefactor_of_exp(−ΔH/RT)_per_s": 4.2}}, "400 °C": {"log10_of_the_rate_per_s": {"ωB97M-V": -2.4, "PBE0-D3(BJ)": -2.1, "r²SCAN-D4": -1.2, "ωB97M(2)": -2.8, "CCSD(T)": -3.1}, "spread_across_methods_in_powers_of_ten": 2.0, "in_ωB97M-V": {"set_by": "the saddle", "ΔH_kJ_per_mol": 87, "log10_of_the_prefactor_of_exp(−ΔH/RT)_per_s": 4.3}}}, "species": [{"species": "CdMe2", "name": "dimethylcadmium", "formula": "C2H6Cd", "spin": "singlet", "starts_relaxed": {"by the learned potential": 16, "by DFT, until clearly higher": 1}, "in_PBE0-D3(BJ)": {"bonds_to_the_centre": [{"ligand": "Me", "count": 2, "distances_Å": {"Cd–C": 2.111}, "bond_order": 0.56, "relaxed_force_constant_N_per_m": 196, "ligand's_intrinsic_charge_e": -0.55}], "angles_degrees": {"C–Cd–C": [180]}, "centre's_charge_e": {"intrinsic": 1.11, "Bader": 0.73}, "dipole_moment_D": 0.0, "highest_filled_level_eV": -6.87, "orbital_gap_eV": 6.48, "zero_point_energy_kJ_per_mol": 184.3, "entropy_at_298_K_J_per_mol_K": 306, "strongest_harmonic_infrared_bands_[cm⁻¹,km/mol]": [[128, 4], [541, 49], [713, 106], [3047, 47], [3135, 46]], "atoms_Å": "Cd 0.000 0.000 0.000; C -1.629 1.262 -0.460; H -2.338 1.299 0.369; H -1.282 2.278 -0.658; H -2.157 0.904 -1.346; C 1.631 -1.258 0.461; H 1.700 -2.081 -0.254; H 1.519 -1.683 1.460; H 2.569 -0.701 0.431"}}, {"species": "H2O", "name": "water", "formula": "H2O", "smiles": "O", "spin": "singlet"}, {"species": "CdMe(OH)", "name": "hydroxo(methyl)cadmium", "formula": "CH4CdO", "spin": "singlet", "starts_relaxed": {"by the learned potential": 32, "by DFT, until clearly higher": 3}, "in_PBE0-D3(BJ)": {"bonds_to_the_centre": [{"ligand": "Me", "count": 1, "distances_Å": {"Cd–C": 2.087}, "bond_order": 0.69, "relaxed_force_constant_N_per_m": 207, "ligand's_intrinsic_charge_e": -0.48}, {"ligand": "OH", "count": 1, "distances_Å": {"Cd–O": 1.975}, "bond_order": 0.43, "relaxed_force_constant_N_per_m": 283, "ligand's_intrinsic_charge_e": -0.74}], "angles_degrees": {"C–Cd–O": [176]}, "centre's_charge_e": {"intrinsic": 1.22, "Bader": 0.92}, "dipole_moment_D": 2.19, "highest_filled_level_eV": -7.69, "orbital_gap_eV": 6.86, "zero_point_energy_kJ_per_mol": 125.5, "entropy_at_298_K_J_per_mol_K": 315, "strongest_harmonic_infrared_bands_[cm⁻¹,km/mol]": [[604, 99], [706, 21], [721, 30], [762, 61], [3919, 39]], "atoms_Å": "Cd 0.000 0.000 0.000; C 0.232 0.041 -2.074; H -0.742 -0.006 -2.562; H 0.829 -0.810 -2.399; H 0.732 0.961 -2.375; O -0.089 -0.065 1.972; H -0.967 0.064 2.331"}}, {"species": "CH4", "name": "methane", "formula": "CH4", "smiles": "C", "spin": "singlet"}], "run_times": ["search over shapes, conformers and spins, with the learned potential OrbMol-v2, 4 runs (3 to 9 atoms): 13 to 33 s each on 4 vCPUs (AMD EPYC).", "PBE0-D3(BJ) relaxations and vibrations, in the DFT code, 4 runs (3 to 9 atoms): 7 to 158 s each on 4 vCPUs (AMD EPYC).", "single points in four functionals, with PBE0's charges and bond orders, in the DFT code, 5 runs (3 to 12 atoms): 13 to 77 s each on 4 vCPUs (AMD EPYC).", "PBE0 single points without and with spin–orbit coupling, in the DFT code, 5 runs (3 to 12 atoms): 3 to 11 s each on 4 vCPUs (AMD EPYC).", "CCSD(T) in a triple-zeta basis, and MP2 in a quadruple-zeta one, in the DFT code, 2 runs (7 to 9 atoms): 17 to 30 s each on 8 vCPUs (AMD EPYC).", "CCSD(T) in a triple-zeta basis, and MP2 in a quadruple-zeta one, in the DFT code, 2 runs (3 to 5 atoms): 3 to 5 s each on 4 vCPUs (AMD EPYC).", "search for the saddle point, with the learned potential OrbMol-v2 (12 atoms): 195 s on 4 vCPUs (AMD EPYC).", "PBE0-D3(BJ) saddle search and vibrations, in the DFT code (12 atoms): 347 s on 4 vCPUs (AMD EPYC).", "CCSD(T) in a triple-zeta basis, and MP2 in a quadruple-zeta one, in the DFT code (12 atoms): 43 s on 16 vCPUs (AMD EPYC)."]}